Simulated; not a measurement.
{"formula": "LaSn3Se6", "space_group": "P2_1/m", "property": "Bader charges", "method": {"name": "r²SCAN+rVV10, with Bader's analysis of the density", "program": "our DFT code", "known_error": "In our tests on over 100 crystals, our DFT code's and VASP's mean charges of an element differed by 0.01 e in the median, and by about 0.3 e at most, in perchlorates, where our DFT code's match a calculation with all the electrons."}, "notes": ["Sites are numbered by element in the order of the structure's list, and are given only where an element's atoms differ by 0.05 e or more.", "A Bader charge is not an oxidation state: in a salt it's usually smaller, and in an alloy it also counts how the atoms share the space.", "Our own script averages the atoms' charges, and gives any maximum of the density on a bond between two like atoms of a non-metal or metalloid to those atoms.", "Electrons between the atoms, as in an electride, count as an atom's unless the density has a maximum there.", "The values leave out spin–orbit coupling."], "structure": {"cell": {"a": 12.012, "b": 4.096, "c": 12.327, "beta": 117.2}, "sites": [["La", "2e", 0.2218, 0.25, 0.0698], ["Sn", "2e", 0.3675, 0.25, 0.4946], ["Sn", "2e", 0.6326, 0.25, 0.1635], ["Sn", "2e", 0.9414, 0.25, 0.7111], ["Se", "2e", 0.1284, 0.25, 0.4608], ["Se", "2e", 0.2106, 0.25, 0.7925], ["Se", "2e", 0.5556, 0.25, 0.331], ["Se", "2e", 0.5822, 0.25, 0.9326], ["Se", "2e", 0.7302, 0.25, 0.7305], ["Se", "2e", 0.9744, 0.25, 0.0984]], "relaxed_in": "r²SCAN+rVV10", "starting_structure": "a calculated one from the Alexandria database"}, "values": {"mean_charges_e": {"La": 1.82, "Sn": 1.11, "Se": -0.86}, "charges_of_unlike_sites_e": {"Sn1": 0.91, "Sn2": 1.26, "Sn3": 1.15, "Se1": -0.71, "Se2": -0.79, "Se3": -0.74, "Se4": -0.92, "Se5": -0.99, "Se6": -0.99}, "mean_basin_volumes_Å3": {"La": 21.4, "Sn": 20.9, "Se": 30.9}}, "ground_state": {"method": "r²SCAN+rVV10", "program": "our DFT code", "energy_above_hull_meV_per_atom": 73, "magnetic_order": "none"}, "run_times": {"this_property": ["Our DFT code, r²SCAN+rVV10 single point with Bader charges (20 atoms, 160 k-points): 46 s on 16 vCPUs (AMD EPYC)."]}}